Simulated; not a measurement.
{"formula": "MnNi2Ir", "space_group": "I-4m2", "property": "magnetic moments under pressure", "method": {"name": "r²SCAN, from cells of slightly less and more volume with the shape and atoms relaxed, at 0 K", "program": "dft", "known_error": "In our tests of r²SCAN on three strongly magnetic metals, the net moment's fall with pressure was within 12% of the measured one in two of them, but three times too small in YFe₂, and in 29 crystals whose d ln m/d ln V was 1 or more, another meta-GGA found no magnetic order in half, and typically differed by a factor of two in the rest."}, "notes": ["The values leave out spin–orbit coupling.", "The remaining notes are on the crystal's structure and ground state.", "r²SCAN can give a metal moments that are too large, or that the real one lacks, and can choose the wrong order."], "values": {"log_moment_slope_with_log_volume": 1.08, "hydrostatic_bulk_modulus_GPa": 213}, "structure": {"cell": {"a": 3.642, "c": 7.291}, "sites": [["Mn", "2a", 0, 0, 0], ["Ni", "2b", 0, 0, 0.5], ["Ni", "2c", 0, 0.5, 0.25], ["Ir", "2d", 0, 0.5, 0.75]], "relaxed_in": "r²SCAN", "starting_structure": "a calculated one from the Alexandria database"}, "ground_state": {"method": "r²SCAN", "program": "dft", "energy_above_hull_meV_per_atom": 50, "magnetic_order": "antiferromagnetic"}, "notes_on_the_results": {"notes": ["With 2% less and more volume (steps of 0.02 in ln V), and the shape and atoms relaxed, in the same magnetic order, the pressure changes by +4.48 and −4.06 GPa, which is a bulk modulus of 213 GPa. Each 1% of volume changes a by 0.34% and c by 0.33%.", "The integral of the spin density's size, which is 1.22 μB per atom, changes by −2.19% when squeezed and by +2.12% when stretched, so d ln m/d ln V is 1.08."]}, "run_times": {"this_property": ["r²SCAN relaxation in a fixed cell, 7 runs (8 atoms, 968 k-points, spin-polarised, 1 step): 22 to 42 s each on 16 vCPUs (Intel Xeon), summing to 3.3 min."]}}